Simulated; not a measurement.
{"formula": "DyCo6Ge6", "space_group": "P6/mmm", "property": "magnetic moments under pressure", "method": {"name": "r²SCAN, from cells of slightly less and more volume with the shape and atoms relaxed, at 0 K", "program": "our DFT code", "known_error": "In our tests of r²SCAN on three strongly magnetic metals, the net moment's fall with pressure was within 12% of the measured one in two of them, but three times too small in YFe₂, and in 29 crystals whose d ln m/d ln V was 1 or more, another meta-GGA found no magnetic order in half, and typically differed by a factor of two in the rest; none of those tests used our PAW files with 4f in the core."}, "notes": ["The remaining notes are on the crystal's structure and ground state.", "Dy is calculated as trivalent, with its 4f electrons held in the core, so their moment and levels are left out. Its PAW file is pslibrary's, regenerated with an added f projector that was set by agreement with VASP.", "r²SCAN puts the magnetic metals Cr, Fe and Co too low in energy beside many of their compounds, so one that has been made can seem unstable, most of all where that element is among its competing phases.", "r²SCAN can give a metal moments that are too large, or that the real one lacks, and can choose the wrong order."], "caution": "Some of these results are doubtful; see the notes after them.", "values": {"log_moment_slope_with_log_volume": 8.03, "hydrostatic_bulk_modulus_GPa": 144}, "structure": {"cell": {"a": 5.067, "c": 7.781}, "sites": [["Dy", "1a", 0, 0, 0], ["Co", "6i", 0.5, 0, 0.2511], ["Ge", "2c", "1/3", "2/3", 0], ["Ge", "2d", "1/3", "2/3", 0.5], ["Ge", "2e", 0, 0, 0.3454]], "relaxed_in": "r²SCAN", "starting_structure": "a calculated one from the Materials Project"}, "ground_state": {"method": "r²SCAN", "program": "our DFT code", "energy_above_hull_meV_per_atom": 78, "magnetic_order_without_4f_moments": "antiferromagnetic"}, "notes_on_the_results": {"notes": ["With 2% less and more volume (steps of 0.02 in ln V), and the shape and atoms relaxed, in the same magnetic order, the pressure changes by +3.02 and −2.73 GPa, which is a bulk modulus of 144 GPa. Each 1% of volume changes a by 0.38% and c by 0.24%.", "The integral of the spin density's size, which is 0.36 μB per atom, changes by −17.37% when squeezed and by +14.75% when stretched, so d ln m/d ln V is 8.03.", "Its elastic constants didn't settle whether the structure is mechanically stable, and these results are for it with its symmetry kept.", "The remaining notes are on the crystal's structure and ground state.", "Another structure of this formula, one built by analogy with a form of DyFe₆Ge₆, in space group Cmc2_1, lies 5 meV per atom below the crystal."]}, "run_times": {"this_property": ["Our DFT code, r²SCAN relaxation in a fixed cell, 6 runs (13 atoms, 600 k-points, spin-polarised): from 62 s (2 steps) to 1.8 min (4 steps) on 16 vCPUs (AMD EPYC), summing to 8.5 min."]}}